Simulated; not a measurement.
{"formula": "Ga2O3", "space_group": "C2/m", "property": "relaxed structure and ground state", "method": {"name": "LDA", "program": "dft", "in_general": "The crystal is relaxed with density functional theory in a plane-wave PAW code, using LDA, the local density approximation, with spin. DFT starts from a learned potential's guess (PET-MAD or PET-OMat) where that lies near the starting structure, and from the starting structure too where the guess goes far. A few collinear magnetic orders are tried wherever a moment survives, and the relaxation keeps the starting symmetry unless such an order lowers it. All this is at 0 K, for perfectly ordered crystals, without zero-point energy, spin–orbit coupling, a Hubbard U or long-range dispersion forces.", "caveats": ["Its PAW files were made for PBE, and in tests two programs' LDA formation energies typically differed by 0.01 eV per atom, and by 0.02 in oxides."]}, "structure": {"cell": {"a": 12.135, "b": 3.016, "c": 5.751, "beta": 103.75}, "sites": [["Ga", "4i", 0.0907, 0, 0.295], ["Ga", "4i", 0.3411, 0, 0.1857], ["O", "4i", 0.1657, 0, 0.6093], ["O", "4i", 0.1731, 0, 0.0622], ["O", "4i", 0.4964, 0, 0.7559]], "relaxed_in": "LDA", "starting_structure": "a measured one from the Crystallography Open Database", "before_relaxation": {"space_group": "C2/m", "cell": {"a": 12.214, "b": 3.037, "c": 5.798, "beta": 103.83}, "sites": [["Ga", "4i", 0.0905, 0, 0.2946], ["Ga", "4i", 0.3413, 0, 0.186], ["O", "4i", 0.1645, 0, 0.6098], ["O", "4i", 0.1733, 0, 0.0632], ["O", "4i", 0.4959, 0, 0.7566]]}}, "values": {"volume_Å3_per_atom": 10.22, "density_g_per_cm3": 6.09, "formation_energy_eV_per_atom": -2.186, "band_gap_eV": 2.5, "least_direct_gap_eV": 2.52, "magnetic_order": "none"}, "measured": ["Measured at 273 K: a = 12.214 Å, b = 3.037 Å, c = 5.798 Å and β = 103.83° (Åhman et al., Acta Crystallographica C, 1996; COD 2004987). The relaxed volume is 2.1% smaller. In the measured cell, the relaxed fractional coordinates put every atom within 0.02 Å of its measured place."], "notes_on_the_results": {"notes": ["Relaxed Ga₂O₃: space group C2/m, 10 atoms in the primitive cell, 10.22 Å³ per atom, 6.09 g/cm³", "Neighbours: Ga1 has 4 O (3 at 1.82 and 1 at 1.85 Å) [GaO₄ tetrahedron, angles 106 to 119°]. Ga2 has 6 O at 1.92 to 2.05 Å [GaO₆ octahedron, angles 81 to 103°]. O1 has 3 Ga (1 at 1.82 and 2 at 1.93 Å). O2 has 4 Ga (1 at 1.85, 1 at 1.99 and 2 at 2.05 Å). O3 has 3 Ga (2 at 1.82 and 1 at 1.92 Å). The shortest Ga–Ga distance is 3.02 Å.", "Formation energy: −2.186 eV per atom, from α-Ga (space group Cmce) and O₂ molecules.", "Magnetism: no moments survive from a start with parallel spins.", "Band gap (LDA): 2.50 eV, indirect, from a point near k = (1, 0.1, −0.5) to Γ. The least direct gap is 2.52 eV, at Γ. Here k is in the reciprocal axes of the conventional cell."]}, "run_times": {"this_calculation": ["LDA single point, 2 runs (10 atoms): 6 s (392 k-points) and 7 s (96 k-points, spin-polarised) on 4 vCPUs.", "LDA relaxation (10 atoms, 96 k-points, 6 steps): 15 s on 4 vCPUs (AMD EPYC).", "LDA single point with band energies, 3 runs (10 atoms, 96 k-points): from 3 s (bands at 34 k-points) to 8 s (bands at 179 k-points) on 4 vCPUs, summing to 15 s.", "Together these used 2.9 vCPU-minutes."]}}